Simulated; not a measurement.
{"film": "organosilicate glass (SiCOH) with one methyl group to each Si", "gas": "Cl₂", "method": "Plane-wave PAW DFT in VASP 6.6.1, at Γ, in fixed periodic cells with one neutral molecule or atom of the gas. The learned potential PET-MAD-S 1.6, with D3, proposed the sites and paths, and chose the optimiser's steps. Any structure here was then relaxed on r²SCAN+rVV10's own forces, with a cutoff of 400 eV and VASP's standard PAW datasets for most non-metals. Those settings also gave the vibrations, and leave multiple bonds such as N₂'s about 1% too long. Energies are single points at those structures, with more accurate datasets and a cutoff of 600 eV, in r²SCAN+rVV10, rev-vdW-DF2, PBE0-D3(BJ) and r²SCAN. The last lacks long-range dispersion, and any of them may prefer another site or path than the first's. Spin is assumed to be absent. Energies have no zero-point or thermal term, unless they say so.", "cells": "The film is modelled by 5 periodic cells, with no surface, which were chosen from 12 for a low energy and a wide gap. Each was built from chosen groups, with no dangling bond, by Wooten, Winer and Weaire's bond switching on our own rough springs, at a chosen 1.3 g/cm³, so its chemistry is assumed, and a deposited film has more defects. The learned potential PET-MAD-S 1.6 then relaxed each, with or without a brief anneal, and kept whichever of 70 or more local disturbances lowered it, and r²SCAN+rVV10 relaxed it to zero stress. This case tried 5 of them, with their atoms relaxed again in VASP.", "check_against_measurements": "This case has no verdict of its own. r²SCAN+rVV10's medians, with zero-point energy, were compared with measurements by marks that were set beforehand. For He, Ne, H₂, O₂, Ar and N₂ in plain, melt-quenched amorphous SiO₂ they're 0.07 eV from silica glass's heats of solution on average, and five bind too strongly. That passes the mark of 0.1 eV, but is 64% of their mean size, so it shows little more than that they're small. SiO₂ of ordinary density that was built by bond switching does the same.", "known_errors": "These are in r²SCAN+rVV10, with percentages of the values' mean size. A case's cells scatter by 0.12 eV (33%) on average, as a standard deviation, so a median of five is itself rough. In cells of 22 films, nearly all of light elements, eight k-points, relaxing at the final settings, or single points in a second code (our DFT code) each moved the value by at most 0.006 eV (under 2%) on average, as did eight copies of the cell with one molecule, in the learned potential. A harder search from another seed found a site more than 0.05 eV lower in 1 of 30 cells, by 0.38 eV (57% of that one).", "film_alone": {"atoms_in_a_cell": {"Si": 22, "C": 22, "O": 33, "H": 66}, "density_g_per_cm3": 1.49, "median_gap_at_Γ_eV": {"r²SCAN+rVV10": 5.89, "rev-vdW-DF2": 5.12, "PBE0-D3(BJ)": 7.6, "r²SCAN": 6.04}}, "definitions": "A cell's energy of solution is that of moving one molecule or atom from the vacuum to the lowest site found in that cell, and is negative where it binds. The gas has to stay whole, with no new covalent bond, though it may bind to a metal's ion, and H₂O, NH₃, HF and H₂ to any cation. The potential relaxed it from dozens of starts in each cell, and r²SCAN+rVV10 from the lowest few of those. A real film also has rare sites that cells so small lack, which could hold the first of a gas more tightly. The gas's vibrations are harmonic, with the film held. One whose force constant is negative or under 0.05 eV/Å² is listed as soft, and is raised to that wherever it's used. The film's strain energy is that of its atoms as they stand, with the gas taken away, minus the relaxed film's. Two of the film's atoms count as bonded up to 0.33 Å beyond their covalent radii's sum, but not a metal to a metal, Si or Ge, nor two cations that only share an edge. A bond is listed as broken or made only if their distance also changes by more than 0.5 Å.", "cells_with_a_value": 5, "doubts": ["Some of these results are doubtful; see the notes after them."], "free_gas_in_r²SCAN+rVV10": {"bonds_Å": [1.98], "wavenumbers_per_cm": [560]}, "median_energy_of_solution_eV": {"r²SCAN+rVV10": -0.43, "rev-vdW-DF2": -0.32, "PBE0-D3(BJ)": -0.33, "r²SCAN": -0.03}, "methods_with_dispersion_agree": {"on_the_sign": true, "spread_eV": 0.11, "as_a_percent_of_r²SCAN+rVV10's": 26}, "r²SCAN+rVV10's_median_with_the_gas's_zero-point_energy_eV": -0.41, "by_cell": {"cell 1": {"energy_above_the_free_gas_eV": {"r²SCAN+rVV10": -0.37, "rev-vdW-DF2": -0.29, "PBE0-D3(BJ)": -0.28, "r²SCAN": 0.02}, "r²SCAN+rVV10": {"zero-point_energy_above_the_free_gas's_eV": 0.03, "gas's_wavenumbers_per_cm": [50, 70, 90, 110, 130, 530], "gas's_bonds_Å": [1.989], "nearest_contacts_Å": "Cl···H 2.66, Cl···H 2.66, Cl···O 2.81, Cl···H 2.81, Cl···H 2.90, Cl···H 2.92", "gas's_Bader_charge": -0.02, "from_its_centre_to_the_untouched_film's_nearest_atom_Å": 1.9, "film's_largest_move_Å": "H 1.28", "film's_strain_energy_eV": 0.17, "film's_bonds_changed": "none", "gas's_atoms_from_its_centre_Å": "Cl 0.82 0.30 -0.48; Cl -0.82 -0.30 0.48", "film's_atoms_within_4_Å_of_that_centre": "H -1.83 1.63 -1.04; H 1.26 0.87 2.46; H -0.89 2.83 -0.15; H -0.06 2.03 2.29; C -1.57 2.69 -0.99; H -1.93 -2.67 0.02; C 0.63 1.57 3.01; O 0.53 -2.83 -1.95; O 1.48 -3.15 0.46; H 3.13 -1.15 -1.13; H -0.87 -2.93 1.92; H 2.85 2.39 -0.50; O -3.13 -0.84 1.98; H -3.51 -0.94 -1.11; H 3.19 1.27 -1.84; O -1.16 -0.51 3.70; Si 1.86 -3.25 -1.13; H 1.44 3.56 0.85; H 2.25 -1.42 2.91"}}, "cell 2": {"energy_above_the_free_gas_eV": {"r²SCAN+rVV10": -0.38, "rev-vdW-DF2": -0.32, "PBE0-D3(BJ)": -0.28, "r²SCAN": 0.02}, "r²SCAN+rVV10": {"zero-point_energy_above_the_free_gas's_eV": 0.03, "gas's_wavenumbers_per_cm": [60, 70, 90, 110, 140, 510], "gas's_bonds_Å": [2.0], "nearest_contacts_Å": "Cl···O 2.68, Cl···H 2.74, Cl···H 2.78, Cl···H 2.86, Cl···O 2.89, Cl···H 2.97", "gas's_Bader_charge": -0.05, "from_its_centre_to_the_untouched_film's_nearest_atom_Å": 2.24, "film's_largest_move_Å": "H 1.24", "film's_strain_energy_eV": 0.2, "film's_bonds_changed": "none", "gas's_atoms_from_its_centre_Å": "Cl 0.22 -0.06 -0.97; Cl -0.22 0.06 0.97", "film's_atoms_within_4_Å_of_that_centre": "H 0.38 2.71 0.42; H -1.16 2.53 -0.41; H -2.74 -1.15 -0.11; H 2.50 1.59 0.41; H 1.14 -2.86 -0.64; H 1.79 -1.71 1.98; C -0.31 3.19 -0.29; H 2.93 -1.28 -0.47; H -0.47 -2.28 -2.41; H 0.21 3.27 -1.25; O -0.18 0.35 3.64; O 1.80 -0.49 -3.36; C 2.01 -1.35 2.99; C -3.48 -1.43 -0.87; H 2.54 -0.40 2.89; H -1.53 -1.28 -3.40; C 3.60 1.67 0.36"}}, "cell 3": {"energy_above_the_free_gas_eV": {"r²SCAN+rVV10": -0.5, "rev-vdW-DF2": -0.49, "PBE0-D3(BJ)": -0.41, "r²SCAN": -0.13}, "r²SCAN+rVV10": {"zero-point_energy_above_the_free_gas's_eV": 0.02, "gas's_wavenumbers_per_cm": [50, 60, 70, 120, 130, 500], "gas's_bonds_Å": [2.007], "nearest_contacts_Å": "Cl···H 2.66, Cl···O 2.72, Cl···O 2.79, Cl···H 2.91, Cl···H 2.93, Cl···H 3.15", "gas's_Bader_charge": -0.05, "from_its_centre_to_the_untouched_film's_nearest_atom_Å": 2.36, "film's_largest_move_Å": "H 0.92", "film's_strain_energy_eV": 0.14, "film's_bonds_changed": "none", "gas's_atoms_from_its_centre_Å": "Cl 0.43 -0.26 0.87; Cl -0.43 0.26 -0.87", "film's_atoms_within_4_Å_of_that_centre": "H -2.70 -0.61 0.19; H 0.68 3.10 0.09; H -2.37 -1.43 1.72; H 1.47 -2.95 -0.41; H 2.74 -1.89 0.24; H 2.10 -0.62 -2.59; H -0.19 1.71 2.95; C -3.08 -1.36 0.89; H -0.15 -2.72 -2.36; H 3.46 1.15 0.38; O -2.14 0.76 -2.91; H -3.17 2.00 -0.24; O 1.16 -1.14 3.42; C 2.46 -2.94 0.06; H 2.16 3.14 1.05; H 0.05 2.96 -2.64; C 1.25 3.70 0.81"}}, "cell 4": {"energy_above_the_free_gas_eV": {"r²SCAN+rVV10": -0.43, "rev-vdW-DF2": -0.39, "PBE0-D3(BJ)": -0.4, "r²SCAN": -0.1}, "r²SCAN+rVV10": {"zero-point_energy_above_the_free_gas's_eV": 0.02, "gas's_wavenumbers_per_cm": [40, 60, 70, 90, 100, 530], "gas's_bonds_Å": [1.993], "nearest_contacts_Å": "Cl···H 2.68, Cl···H 2.70, Cl···H 2.86, Cl···H 2.93, Cl···H 3.01, Cl···H 3.01", "gas's_Bader_charge": -0.02, "from_its_centre_to_the_untouched_film's_nearest_atom_Å": 1.91, "film's_largest_move_Å": "H 1.53", "film's_strain_energy_eV": 0.09, "film's_bonds_changed": "none", "gas's_atoms_from_its_centre_Å": "Cl 0.17 -0.02 0.98; Cl -0.17 0.02 -0.98", "film's_atoms_within_4_Å_of_that_centre": "H 1.79 -2.19 -0.14; H 2.83 0.88 -0.66; H -2.29 -0.53 1.92; H 0.30 -2.94 -0.72; H 2.18 2.14 0.39; C 1.37 -3.10 -0.58; H -1.45 2.29 -2.15; C 2.82 1.96 -0.48; H 2.56 -1.13 -2.24; H -0.79 -0.12 3.50; H -1.39 3.03 1.56; O -2.95 -2.17 -0.59; O 1.61 1.83 -3.06; C -3.10 -1.24 2.10"}}, "cell 5": {"energy_above_the_free_gas_eV": {"r²SCAN+rVV10": -0.44, "rev-vdW-DF2": -0.31, "PBE0-D3(BJ)": -0.33, "r²SCAN": -0.03}, "r²SCAN+rVV10": {"zero-point_energy_above_the_free_gas's_eV": 0.03, "gas's_wavenumbers_per_cm": [70, 80, 110, 130, 140, 510], "gas's_bonds_Å": [2.004], "nearest_contacts_Å": "Cl···O 2.58, Cl···O 2.75, Cl···H 2.81, Cl···H 2.87, Cl···H 2.87, Cl···H 2.93", "gas's_Bader_charge": -0.06, "from_its_centre_to_the_untouched_film's_nearest_atom_Å": 2.2, "film's_largest_move_Å": "H 1.81", "film's_strain_energy_eV": 0.15, "film's_bonds_changed": "none", "gas's_atoms_from_its_centre_Å": "Cl 0.88 0.16 -0.44; Cl -0.88 -0.16 0.44", "film's_atoms_within_4_Å_of_that_centre": "H -1.20 1.59 -1.74; H -0.02 -2.73 -0.50; H 1.10 2.05 1.71; H 0.29 -2.58 1.72; H -1.30 2.10 2.26; H -2.77 0.77 -1.70; H 2.66 -2.05 0.59; C -2.15 1.46 -2.27; H 2.44 0.27 2.43; O -3.06 -0.33 1.83; O 2.13 -1.79 -2.48; O 3.43 0.21 -1.48; C 0.46 -3.60 -0.96; O 0.88 3.55 -0.93; C 1.56 3.04 1.77; O -1.18 -0.74 3.67; H -2.19 -3.29 0.27; H 1.90 1.47 -3.17; C 0.48 -2.85 2.76"}}}, "notes_on_the_results": {"doubts": ["The gas broke up or bonded to the film in 328 of the learned potential's 1194 relaxations to a site. Those runs are left out. Many starts force it into tight places, so that share isn't a likelihood. Such a reaction could hold it more tightly, or carry it through in another form."]}, "run_times": ["r²SCAN+rVV10 relaxation and vibrations of the free gas, in VASP (2 atoms): 328 s on 16 vCPUs (AMD EPYC).", "single points in r²SCAN+rVV10, then rev-vdW-DF2, then r²SCAN, then PBE0-D3(BJ), in VASP, 16 runs (2 to 145 atoms): 321 to 1,857 s each on 16 vCPUs (AMD EPYC, Intel Xeon).", "r²SCAN+rVV10 relaxation of the film alone, in VASP, 15 runs (143 atoms): 229 to 1,319 s each on 16 vCPUs (AMD EPYC, Intel Xeon).", "the search for sites and paths with the learned potential PET-MAD-S 1.6, 5 runs (145 atoms): 8,153 to 11,530 s each on 16 vCPUs (AMD EPYC, Intel Xeon).", "r²SCAN+rVV10 relaxation of the gas at a site, in VASP, 19 runs (145 atoms): 185 to 868 s each on 16 vCPUs (AMD EPYC, Intel Xeon).", "r²SCAN+rVV10 search for the saddle at a top, in VASP, 33 runs (145 atoms): 407 to 8,601 s each on 16 vCPUs (AMD EPYC, Intel Xeon).", "r²SCAN+rVV10 relaxations from both sides of the highest top, in VASP, 5 runs (145 atoms): 899 to 1,989 s each on 16 vCPUs (AMD EPYC, Intel Xeon).", "single points in r²SCAN+rVV10, in VASP, 10 runs (143 atoms): 243 to 451 s each on 16 vCPUs (AMD EPYC, Intel Xeon).", "r²SCAN+rVV10 vibrations of the gas in the held film, in VASP, 10 runs (145 atoms): 562 to 972 s each on 16 vCPUs (AMD EPYC, Intel Xeon)."]}